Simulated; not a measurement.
{"formula": "Cu2HgSnTe4", "space_group": "I-42m", "property": "dilute substitutional solute", "of": {"solute": "Ru"}, "method": {"name": "r²SCAN+rVV10 supercell, relaxed in a fixed cell and corrected for its strain", "program": "dft", "known_error": "In pure non-magnetic metals, plain r²SCAN missed 22 measured heats of solution by 0.13 eV on average and up to 0.5, 32 changes of volume by 0.6 Å³ and up to 3.8, with transition metals' the worst, and 18 bindings with a vacancy by 0.07 eV and up to 0.2, and all three heats at saturation were 0.3 to 0.7 eV too high; no compound was checked."}, "notes": ["One atom of Ru took the place of one of Sn or Hg or Cu or Te in a supercell of 48 atoms that repeats every 11.6 Å, and the atoms were relaxed in the fixed cell. Each of four unlike sites was calculated.", "The values leave out spin–orbit coupling.", "The remaining notes are on the crystal's structure and ground state.", "r²SCAN+rVV10 puts Cu's and Ag's filled d levels too high, so such a compound's gap is typically 0.6 to 1.1 eV too narrow, and can close."], "caution": "Some of these results are doubtful; see the notes after them.", "values": {"replaces": "Sn", "heat_of_solution_from_its_element_eV": 0.93, "chemical_potential_of_the_replaced_atom_for_that_heat_from_its_element_eV": -0.5, "heat_of_solution_at_saturation_eV": 1.87, "change_of_volume_Å3_per_solute_atom": -23.7}, "structure": {"cell": {"a": 6.22, "c": 12.295}, "sites": [["Cu", "4d", 0, 0.5, 0.25], ["Hg", "2a", 0, 0, 0], ["Sn", "2b", 0, 0, 0.5], ["Te", "8i", 0.2476, 0.2476, 0.3574]], "relaxed_in": "r²SCAN+rVV10", "starting_structure": "a calculated one from the Materials Project"}, "ground_state": {"method": "r²SCAN+rVV10", "program": "dft", "energy_above_hull_meV_per_atom": 2, "magnetic_order": "none"}, "notes_on_the_results": {"notes": ["Its heat of solution on Sn is 0.93 eV, counted from hcp Ru (space group P6_3/mmc). That is for the growth of the host that favours the solute most, with a chemical potential, counted from the element at 0 K, of −0.50 eV for Sn, in equilibrium with solid SnTe from the Materials Project and solid Sn₄Te₅ (structure by analogy). The heat would be 1.42 eV on Hg, 1.60 eV on Cu and 3.40 eV on Te, in the growth that favours each. So those differences needn't be site preferences. The Ru prefers the site of Sn to that of Hg by 0.49 eV where the host is grown poorest in Sn or Hg or Cu or Te. At saturation the heat on Sn is 1.87 eV, with chemical potentials, counted from the elements at 0 K, of −0.80 eV for Ru and −0.35 eV for Sn, in equilibrium with elemental Cu, solid SnTe from the Materials Project, solid Cu₅Sn₂Te₇ from the Materials Project and solid RuTe₂ from the Materials Project. The higher the heat at saturation, the less dissolves.", "With the Ru on Sn, relaxing moves the nearest atoms: 4 Te by 0.25 Å inwards. The Ru stays on the site, and as nearest neighbours has 4 Te at 2.55 Å. By the cell's stress and the host's bulk modulus, each atom of Ru would shrink the crystal by 23.7 Å³, or 80% of a mean atom's volume. For the fixed cell's strain, 0.04 eV has been taken off its energy there. For a large misfit, larger cells changed the heats by up to 0.2 eV in our three tests, and may change them by more. The Ru has next to no moment.", "On Hg the Ru would change the volume by −17.1 Å³, has next to no moment, and has 4 Te at 2.55 Å. On Cu it would change the volume by +6.7 Å³, has a moment of 1.55 μB, and has 4 Te at 2.59 Å. On Te it would change the volume by −41.7 Å³, ends 1.31 Å off the site, has a moment of 1.11 μB, and has 2 Cu at 2.46 to 2.56 Å, 1 Sn at 2.72 Å, 1 Hg at 2.76 Å and 1 Te at 2.80 Å.", "No site between the atoms was calculated. Each cell was relaxed again after the Ru had been pushed 0.3 Å off its place, so that no symmetry could hold it. That lowered the cell's energy by 0.03 eV for the lone Ru on Te, and the results above are for that form. A lower form may still have been missed. Zero-point motion and the entropy of vibrations are left out.", "Only the neutral solute was calculated. The host's bands only touch or overlap slightly, so the real crystal may have a gap, and a charged solute may then cost less."]}, "run_times": {"this_property": ["Choice of a supercell: 3 s on 16 vCPUs (Intel Xeon).", "r²SCAN+rVV10 single point (8 atoms, 720 k-points): 59 s on 16 vCPUs (AMD EPYC).", "r²SCAN+rVV10 single point, 12 runs: from 47 s (8 atoms, 720 k-points) to 17 min (48 atoms, 120 k-points, spin-polarised) on 16 vCPUs (AMD EPYC), summing to 59 min.", "r²SCAN+rVV10 relaxation in a fixed cell, 15 runs (48 atoms, 12 k-points): from 49 s (4 steps) to 5.3 min (spin-polarised, 9 steps) on 16 vCPUs (AMD EPYC), summing to 30 min.", "Together these used 24 vCPU-hours.", "Its runs, timed or not, include those on the perfect crystal, but not any shared ones behind its elements' energies and its competing phases."]}}